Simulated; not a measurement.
{"formula": "Hf3BSe3", "space_group": "P2_1/m", "property": "plasma frequency and Fermi velocity", "method": {"name": "r²SCAN", "program": "The DFT code and BoltzTraP2 26.3.1", "known_error": "In our tests on 28 metals, its plasma frequencies missed the measured ones by 13% in the median and were mostly too high, most of all in the magnets Fe and FeSn, at 1.7 and 2.6 times the measured."}, "notes": ["BoltzTraP2 interpolated the bands from 523 irreducible k-points. The sums over the Fermi surface are at 300 K, without spin–orbit coupling. The plasma frequency is Drude's, unscreened. All electrons are taken to have one mean free path λ, which isn't calculated. Correlations that make electrons heavier are left out."], "values": {"plasma_frequency_eV": 2.52, "rms_fermi_velocity_1e5_m_per_s": 4.77, "resistivity_times_mean_free_path_1e-16_ohm_m2": 38.9, "lowest_plasma_frequency_eV": 1.47, "highest_plasma_frequency_eV": 3.84, "resistivity_times_mean_free_path_along_best_axis_1e-16_ohm_m2": 17.6, "resistivity_times_mean_free_path_along_worst_axis_1e-16_ohm_m2": 106}, "structure": {"cell": {"a": 7.498, "b": 3.61, "c": 10.407, "beta": 90.61}, "sites": [["Hf", "2e", 0.1007, 0.25, 0.389], ["Hf", "2e", 0.121, 0.25, 0.849], ["Hf", "2e", 0.6707, 0.25, 0.3775], ["B", "2e", 0.1196, 0.25, 0.6223], ["Se", "2e", 0.1369, 0.25, 0.1255], ["Se", "2e", 0.6195, 0.25, 0.6315], ["Se", "2e", 0.6257, 0.25, 0.1259]], "relaxed_in": "r²SCAN", "starting_structure": "a calculated one from the Alexandria database"}, "ground_state": {"method": "r²SCAN", "program": "dft", "energy_above_hull_meV_per_atom": 3, "magnetic_order": "none"}, "notes_on_the_results": {"notes": ["The plasma frequency is 3.84 eV along b, 1.49 at 5° from [101] and 1.47 at 14° from [10−1], with a root mean square of 2.52. On their own k-mesh, these sums have 0.22 states per eV and atom at the Fermi level.", "The resistivity times λ is 17.6 × 10⁻¹⁶ Ω m² along b, 93.2 at 11° from the normal to the ab plane and 106 at 11° from a, with a harmonic mean of 38.9."]}, "run_times": {"this_property": ["r²SCAN single point with band energies, 5 runs (14 atoms, 162 k-points): from 23 s (bands at 205 k-points) to 1.8 min (bands at 320 k-points) on 16 vCPUs, summing to 4.2 min.", "BoltzTraP2, band interpolation and Boltzmann transport, 3 runs (14 atoms, 4 bands): from 4 s (80 irreducible k-points) to 4 s (523 irreducible k-points) on 4 vCPUs (AMD EPYC), summing to 12 s.", "Together these used 69 vCPU-minutes."]}}